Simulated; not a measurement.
{"material": "AlN with Sc on 25% of the cation sites, as a (0001) film at +1% biaxial strain", "series": ["AlN with n Sc on cation sites, in a cell of 48 formula units, as a film at +1% strain: the number n changes", "AlN with 12 Sc on cation sites, in a cell of 48 formula units, as a film: the strain changes"], "method": "Plane-wave PAW DFT in our DFT code, with static nuclei, in a neutral periodic cell of 48 formula units, Al36Sc12N48. Structures were searched with the learned potential PET-MAD, which also proposed the steps, and relaxed on r²SCAN+rVV10's forces at the k-point (¼, ¼, ¼). Values in r²SCAN, PBEsol and LDA are each relaxed again in that functional, on its own lattice, and HSE06's are single points on the r²SCAN+rVV10 structures. Energies, gaps and charges are taken on four k-points that include Γ, after a search for lower electronic states, which also tries spin in the main method, and in the others if the gap is narrow. A gap is between the last filled and the first empty level there, a defect's included. The smooth cutoff is centred at 570 eV, or 510 eV in HSE06. The film is a bulk cell with no surfaces, whose plane is held at this strain from the same composition's stress-free wurtzite phase (positive is tensile). Its height is free. The cations are in one fixed quasi-random arrangement. Coordinations are Hoppe's effective ones, with their weighted bond lengths. The layered structure is the wurtzite's own cell, relaxed with each column's mean buckling held at zero, so it needn't be a minimum. Two cells' levels are lined up by the mean electrostatic potential at their N atoms. There is no vibrational, surface or interface energy.", "known_errors": ["The checks against measurements give mean differences, for r²SCAN+rVV10 unless another method is named. Our marks were set beforehand. A value's is in brackets, and changes between compositions or stresses have to be within 50% of their size, with 80% going the right way.", "The lattice constant a, against AlScN and GaScN films: 0.8% off on 13 values (mark 1%); the changes are 31% off; 9 of 9 go the right way. This met our marks.", "The ratio c/a, against AlScN, AlBN, GaScN and ZnMgO films: 0.9% off on 20 values (mark 1.5%); the changes are 33% off; 12 of 12 go the right way. This met our marks.", "The HSE06 gap, against AlScN, AlBN, AlYN and ZnMgO films: 12% off on 13 values (mark 10%); the changes are 39% off; 7 of 8 go the right way. This missed our marks.", "The dopant's share past which rock salt is lower than wurtzite, against where it first appears in films: 33% off on 4 values (mark 25%). This missed our marks. It's 49% against 35 to 40% in AlScN, 37% against 58% in ZnMgO, and 19% against 30% in AlCrN.", "Other dopants weren't checked, nor the effects of vacancies or strain.", "VASP's r²SCAN+rVV10 differs by 1% on 7 energies (of 339 meV per formula unit on average).", "In undoped crystals, on 33 energies (of 350 meV per formula unit on average), the differences from the RPA are 3% for r²SCAN+rVV10, 5% for r²SCAN, 9% for PBEsol, 6% for LDA and 4% for HSE06.", "A doped cell's stress-free phases are searched twice, the second time harder. So a lower form may remain.", "Another quasi-random arrangement of the dopants changed 36 energies between phases by 5% on average, and 27 meV per formula unit at most."], "energy_over_the_wurtzite_phase_meV_per_formula_unit": {"layered hexagonal (held flat)": {"r²SCAN+rVV10": 215.5, "r²SCAN": 225.4, "PBEsol": 175.9, "LDA": 170.3, "HSE06": 214.2, "methods_agree_on_the_sign": "yes"}}, "lowest_of_these": {"r²SCAN+rVV10": "wurtzite", "r²SCAN": "wurtzite", "PBEsol": "wurtzite", "LDA": "wurtzite", "HSE06": "wurtzite"}, "changes": {"from": "AlN with Sc on 25% of the cation sites, as a (0001) film at 0% biaxial strain", "the layered hexagonal (held flat) phase's energy over the wurtzite phase's, in meV per formula unit": {"r²SCAN+rVV10": -66.7, "r²SCAN": -66.1, "PBEsol": -64.3, "LDA": -66.2, "HSE06": -65.8, "methods_agree_on_the_sign": "yes"}, "the wurtzite phase's gap, in eV": {"r²SCAN+rVV10": -0.22, "r²SCAN": -0.22, "PBEsol": -0.23, "LDA": -0.25, "HSE06": -0.22, "methods_agree_on_the_sign": "yes"}, "the wurtzite phase's last filled and first empty levels, in eV": {"HSE06": [0.16, -0.06]}}, "phases": {"wurtzite": {"search": "PET-MAD relaxed 17 starts, of which 17 kept this phase, and r²SCAN+rVV10 refined 1.", "r²SCAN+rVV10": {"a_A": 3.252, "c_A": 4.943, "c_over_a": 1.52, "mean_u": 0.396, "least_and_most_buckling_of_a_column_A": [0.29, 0.59], "volume_per_cation_site_A3": 22.64, "by_element": {"Al": {"coordination": 4.0, "bond_A": 1.909, "bader_charge_e": 2.49}, "Sc": {"coordination": 4.0, "bond_A": 2.083, "bader_charge_e": 1.89}, "N": {"coordination": 3.8, "bond_A": 1.938, "bader_charge_e": -2.34}}, "mean_stress_in_the_plane_GPa": 3.3}, "r²SCAN": {"a_A": 3.255, "c_A": 4.958}, "PBEsol": {"a_A": 3.259, "c_A": 4.93}, "LDA": {"a_A": 3.235, "c_A": 4.878}, "gap_eV": {"r²SCAN+rVV10": 3.71, "r²SCAN": 3.75, "PBEsol": 3.2, "LDA": 3.15, "HSE06": 4.59}}, "layered hexagonal (held flat)": {"r²SCAN+rVV10": {"a_A": 3.252, "c_A": 4.417, "c_over_a": 1.358, "mean_u": 0.5, "least_and_most_buckling_of_a_column_A": [0.0, 0.0], "volume_per_cation_site_A3": 20.23, "by_element": {"Al": {"coordination": 3.8, "bond_A": 1.876, "bader_charge_e": 2.52}, "Sc": {"coordination": 4.5, "bond_A": 2.052, "bader_charge_e": 1.86}, "N": {"coordination": 3.8, "bond_A": 1.911, "bader_charge_e": -2.35}}, "mean_stress_in_the_plane_GPa": -21.6}, "r²SCAN": {"a_A": 3.255, "c_A": 4.432}, "PBEsol": {"a_A": 3.259, "c_A": 4.404}, "LDA": {"a_A": 3.235, "c_A": 4.354}, "gap_eV": {"r²SCAN+rVV10": 2.02, "r²SCAN": 2.04, "PBEsol": 1.6, "LDA": 1.54, "HSE06": 2.82}, "last_filled_and_first_empty_levels'_shifts_from_the_wurtzite_phase_eV": {"HSE06": [1.34, -0.43]}}}, "r²SCAN+rVV10_structure_of_the_wurtzite_phase": {"cell_A": [[9.757, 0.0, 0.0], [0.0, 11.267, 0.0], [0.0, 0.0, 9.887]], "fractional_positions": {"Al": "0.9984 0.0044 0.0015; 0.1605 0.2518 0.0025; 0.9985 0.1632 0.2523; 0.1609 0.4126 0.2491; 0.9932 0.0017 0.5032; 0.1525 0.2538 0.5018; 0.9942 0.1690 0.7526; 0.1570 0.4162 0.7536; 0.0000 0.4999 0.9999; 0.0022 0.6704 0.2547; 0.1559 0.9191 0.2572; 0.9944 0.4986 0.5043; 0.1556 0.7530 0.5069; 0.9902 0.6640 0.7488; 0.1581 0.9201 0.7482; 0.3294 0.1733 0.2623; 0.5041 0.4088 0.2590; 0.5098 0.2477 0.5004; 0.3332 0.4954 0.0076; 0.5027 0.7483 0.9983; 0.5078 0.9209 0.2580; 0.5111 0.7510 0.5055; 0.5047 0.9128 0.7467; 0.8366 0.2479 0.0012; 0.6701 0.1607 0.2576; 0.6749 0.9977 0.5058; 0.8343 0.2499 0.5039; 0.6763 0.1649 0.7481; 0.8378 0.4165 0.7548; 0.6661 0.5014 0.9982; 0.8384 0.7490 0.0013; 0.8379 0.9188 0.2541; 0.6777 0.5020 0.5058; 0.8342 0.7506 0.5026; 0.6774 0.6706 0.7551; 0.8405 0.9148 0.7498", "Sc": "0.1559 0.7511 0.9891; 0.3306 0.0006 0.0038; 0.5027 0.2535 0.9994; 0.3324 0.9946 0.4836; 0.3271 0.1660 0.7337; 0.5049 0.4186 0.7372; 0.3313 0.6724 0.2425; 0.3269 0.4960 0.4840; 0.3329 0.6681 0.7402; 0.6733 0.9953 0.9910; 0.8361 0.4133 0.2417; 0.6694 0.6697 0.2410", "N": "0.9992 0.0029 0.1950; 0.1620 0.2479 0.1970; 0.9956 0.1643 0.4446; 0.1441 0.4108 0.4386; 0.9970 0.0059 0.6944; 0.1451 0.2576 0.6922; 0.9984 0.1686 0.9457; 0.1646 0.4170 0.9486; 0.0133 0.5103 0.1903; 0.1545 0.7609 0.1993; 0.9974 0.6638 0.4486; 0.1451 0.9118 0.4474; 0.9977 0.5005 0.6973; 0.1472 0.7559 0.7028; 0.9832 0.6556 0.9381; 0.1542 0.9274 0.9386; 0.3314 0.0032 0.2273; 0.5018 0.2438 0.2138; 0.3292 0.1837 0.4585; 0.5190 0.4124 0.4549; 0.3326 0.9829 0.6971; 0.5158 0.2404 0.6926; 0.3211 0.1750 0.9452; 0.4997 0.4294 0.9466; 0.3343 0.4833 0.2091; 0.5004 0.7674 0.1886; 0.3324 0.6839 0.4627; 0.5204 0.9109 0.4483; 0.3163 0.4917 0.6912; 0.5192 0.7513 0.6960; 0.3408 0.6589 0.9613; 0.4985 0.9050 0.9365; 0.6703 0.9993 0.2034; 0.8331 0.2346 0.1931; 0.6725 0.1621 0.4503; 0.8338 0.4147 0.4526; 0.6733 0.9981 0.7018; 0.8343 0.2523 0.6961; 0.6802 0.1714 0.9378; 0.8344 0.4145 0.9532; 0.6540 0.4924 0.1890; 0.8486 0.7584 0.1932; 0.6713 0.6648 0.4513; 0.8350 0.9154 0.4476; 0.6864 0.5098 0.6986; 0.8351 0.7530 0.6942; 0.6712 0.6683 0.9530; 0.8511 0.9080 0.9408"}}, "run_times": ["one phase's search with PET-MAD, and its r²SCAN+rVV10 relaxations in our DFT code (96 atoms): 156 s on 4 vCPUs (AMD EPYC).", "one phase's search with PET-MAD, and its r²SCAN+rVV10 relaxations in our DFT code (96 atoms): 131 s on 8 vCPUs (AMD EPYC).", "one phase's r²SCAN+rVV10 relaxations in our DFT code as a clamped film, with starts and steps from PET-MAD (96 atoms): 161 s on 4 vCPUs (AMD EPYC).", "one route's r²SCAN+rVV10 relaxations and elastic bands in our DFT code, with starts and steps from PET-MAD (96 atoms): 659 s on 8 vCPUs (AMD EPYC).", "r²SCAN+rVV10 single points in our DFT code, with a search for lower electronic states and Bader charges (96 atoms): 248 s on 16 vCPUs (AMD EPYC).", "the phases, bands and saddle relaxed again in r²SCAN, in our DFT code, with steps from PET-MAD (96 atoms): 270 s on 8 vCPUs (AMD EPYC).", "r²SCAN single points in our DFT code, with a search for lower electronic states (96 atoms): 95 s on 16 vCPUs (AMD EPYC).", "the phases, bands and saddle relaxed again in PBEsol, in our DFT code, with steps from PET-MAD (96 atoms): 370 s on 8 vCPUs (AMD EPYC).", "PBEsol single points in our DFT code, with a search for lower electronic states (96 atoms): 37 s on 16 vCPUs (AMD EPYC).", "the phases, bands and saddle relaxed again in LDA, in our DFT code, with steps from PET-MAD (96 atoms): 283 s on 8 vCPUs (AMD EPYC).", "LDA single points in our DFT code, with a search for lower electronic states (96 atoms): 27 s on 16 vCPUs (AMD EPYC).", "HSE06 single points in our DFT code, with a search for lower electronic states (96 atoms): 23 s on one H200."]}